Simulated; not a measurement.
{"formula": "AsTeSe2", "space_group": "P1", "property": "band gap under pressure", "method": {"name": "r²SCAN+rVV10, from cells of slightly less and more volume with the shape and atoms relaxed, at 0 K", "program": "dft", "known_error": "In our tests of r²SCAN on nine mostly stiff crystals without moments, the gap's dE/d ln V was on average 1.0 eV from the measured one and its dE/dP 7 meV per GPa, though a soft crystal's error per GPa can be many times that."}, "notes": ["Its molecules, chains or layers are only weakly bound to one another, so the modulus, and any slope per GPa, is rough.", "The slopes leave out spin–orbit coupling, which can change them.", "The remaining notes are on the crystal's structure and ground state.", "Without spin–orbit coupling, a narrow gap in r²SCAN+rVV10 of a compound of Sb, Te, Hg or Tl can be too wide as well as too narrow."], "caution": "Some of these results are doubtful; see the notes after them.", "values": {"gap_slope_with_pressure_meV_per_GPa": 48.2, "gap_slope_with_log_volume_eV": -0.35, "least_direct_gap_slope_with_log_volume_eV": null, "hydrostatic_bulk_modulus_GPa": 7.3}, "structure": {"cell": {"a": 4.731, "b": 6.494, "c": 9.32, "alpha": 83.84, "beta": 103.87, "gamma": 113.53}, "sites": [["As", "1a", 0, 0, 0], ["As", "1a", 0.3457, 0.4919, 0.7896], ["Te", "1a", 0.1882, 0.0903, 0.4046], ["Te", "1a", 0.127, 0.4928, 0.3755], ["Se", "1a", -0.1098, 0.4771, 0.5986], ["Se", "1a", 0.0659, 0.3917, -0.0098], ["Se", "1a", 0.5315, 0.8936, 0.8015], ["Se", "1a", 0.7211, 0.8827, 0.1993]], "relaxed_in": "r²SCAN+rVV10", "starting_structure": "a calculated one from the Alexandria database"}, "ground_state": {"method": "r²SCAN+rVV10", "program": "dft", "energy_above_hull_meV_per_atom": 67, "band_gap_eV": 0.97, "band_gap_with_spin_orbit_eV": 0.95, "magnetic_order": "none"}, "notes_on_the_results": {"notes": ["With 2% less and more volume (steps of 0.02 in ln V), and the shape and atoms relaxed, the pressure changes by +0.17 and −0.13 GPa, which is a bulk modulus of 7.3 GPa. Each 1% of volume changes a by 0.58%, b by 0.16% and c by 0.40%, and the angles too.", "The r²SCAN+rVV10 gap changes by +9 meV when squeezed and by −5 meV when stretched, so dE/d ln V is −0.35 eV and dE/dP is 48.2 meV per GPa. The two sides differ, so that slope is rough.", "The least direct gap changes by −63 meV when squeezed and by +54 meV when stretched. Those make no single slope. The squeezed side alone gives a dE/d ln V of 3.13 eV and the stretched side 2.69, and neither counts as a result.", "A slope of under 1 eV in the volume is within the method's error, so even its sign is unsure.", "The remaining notes are on the crystal's structure and ground state.", "The crystal's relaxation moved far from the starting structure."]}, "run_times": {"this_property": ["r²SCAN+rVV10 relaxation in a fixed cell, 11 runs (8 atoms, 168 k-points): from 16 s (1 step) to 60 s (6 steps) on 16 vCPUs (AMD EPYC), summing to 7.8 min.", "r²SCAN+rVV10 single point with band energies, 3 runs (8 atoms, 48 k-points): from 6 s to 10 s (both of those: bands at 69 k-points) on 16 vCPUs (AMD EPYC), summing to 26 s.", "Together these used 2.2 vCPU-hours."]}}